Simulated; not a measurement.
{"series": "Competing phases: rutile TiO₂ with n times 1 Dy for Ti and 1 Ta for Ti, in the lowest arrangement found, stress-free", "what_changes": "the share", "about": "These values are gathered from the members' own records, and the series may have further members that aren't given here. A pair of members is compared in the methods that have both. The methods disagree on it if two put it in opposite orders, each by more than any stated margin, and it's otherwise too close to tell if one is within that margin. Signs are counted likewise. A percentage is null where the mean size is within the margin. Agreement between methods doesn't show that they're right.", "quantities": [{"quantity": "the anatase phase's energy over the rutile one's, in meV per formula unit", "methods_and_checks": [{"for": ["n = 0"], "about": "DFT in VASP at 0 K, in small ordered cells, from structures that the learned potential PET-MAD proposed. Each functional has its own relaxations, but for HSE06, which is on the r²SCAN+rVV10 structures. Of the checks against measurements that bear on such cells, r²SCAN+rVV10 passed none and missed 1, as the members' records say. Every method here puts undoped anatase, brookite and α-PbO₂-type TiO₂ below rutile, though all three are measured to lie above it."}, {"for": ["n = 1 in 16 formula units, Ti₁₄DyTaO₃₂", "n = 1 in 8 formula units, Ti₆DyTaO₁₆"], "about": "DFT in VASP at 0 K, in small ordered cells, from structures that the learned potential PET-MAD proposed. Each functional has its own relaxations, but for HSE06, which is on the r²SCAN+rVV10 structures. Of the checks against measurements that bear on such cells, r²SCAN+rVV10 passed none and missed 1, as the members' records say. A doped cell is one arrangement in one shape of cell, either of which can decide the sign of a change. Every method here puts undoped anatase, brookite and α-PbO₂-type TiO₂ below rutile, though all three are measured to lie above it."}], "members": [{"member": "n = 0", "r²SCAN+rVV10": -4.3, "PBEsol": -62.8, "LDA": -34.6, "HSE06": -91.3}, {"member": "n = 1 in 16 formula units, Ti₁₄DyTaO₃₂", "r²SCAN+rVV10": 8.8, "PBEsol": -52.2, "LDA": -22.1, "HSE06": -85.6}, {"member": "n = 1 in 8 formula units, Ti₆DyTaO₁₆", "note": "As the cell repeats, its added Dy and Ta atoms form endless rows of sites under 4.7 Å apart. ", "r²SCAN+rVV10": -13.3, "PBEsol": -69.7, "LDA": -42.9, "HSE06": -104.1}], "agreement": {"margin": 1.5, "all methods": {"on_each_member's_sign": {"agree": 2, "disagree": 1}, "on_each_pair's_order": {"agree": 3, "disagree": 0}}, "PBEsol against r²SCAN+rVV10": {"on_each_member's_sign": {"agree": 2, "disagree": 1}, "on_each_pair's_order": {"agree": 3, "disagree": 0}, "mean_difference": -58.6, "mean_absolute_difference_as_percent_of_the_mean_size": 666.3, "mean_absolute_difference_in_changes_between_members_as_percent_of_their_mean_size": 20.8}, "LDA against r²SCAN+rVV10": {"on_each_member's_sign": {"agree": 2, "disagree": 1}, "on_each_pair's_order": {"agree": 3, "disagree": 0}, "mean_difference": -30.3, "mean_absolute_difference_as_percent_of_the_mean_size": 343.9, "mean_absolute_difference_in_changes_between_members_as_percent_of_their_mean_size": 5.9}, "HSE06 against r²SCAN+rVV10": {"on_each_member's_sign": {"agree": 2, "disagree": 1}, "on_each_pair's_order": {"agree": 3, "disagree": 0}, "mean_difference": -90.7, "mean_absolute_difference_as_percent_of_the_mean_size": 1031.1, "mean_absolute_difference_in_changes_between_members_as_percent_of_their_mean_size": 33.5}}}, {"quantity": "the α-PbO₂-type phase's energy over the rutile one's, in meV per formula unit", "methods_and_checks": [{"for": ["n = 0"], "about": "DFT in VASP at 0 K, in small ordered cells, from structures that the learned potential PET-MAD proposed. Each functional has its own relaxations, but for HSE06, which is on the r²SCAN+rVV10 structures. Of the checks against measurements that bear on such cells, r²SCAN+rVV10 passed none and missed 1, as the members' records say. Every method here puts undoped anatase, brookite and α-PbO₂-type TiO₂ below rutile, though all three are measured to lie above it."}, {"for": ["n = 1 in 16 formula units, Ti₁₄DyTaO₃₂", "n = 1 in 8 formula units, Ti₆DyTaO₁₆"], "about": "DFT in VASP at 0 K, in small ordered cells, from structures that the learned potential PET-MAD proposed. Each functional has its own relaxations, but for HSE06, which is on the r²SCAN+rVV10 structures. Of the checks against measurements that bear on such cells, r²SCAN+rVV10 passed none and missed 1, as the members' records say. A doped cell is one arrangement in one shape of cell, either of which can decide the sign of a change. Every method here puts undoped anatase, brookite and α-PbO₂-type TiO₂ below rutile, though all three are measured to lie above it."}], "members": [{"member": "n = 0", "r²SCAN+rVV10": -26.6, "PBEsol": -22.4, "LDA": -28.5, "HSE06": -6.2}, {"member": "n = 1 in 16 formula units, Ti₁₄DyTaO₃₂", "r²SCAN+rVV10": -53.7, "PBEsol": -45.6, "LDA": -54.2, "HSE06": -35.0}, {"member": "n = 1 in 8 formula units, Ti₆DyTaO₁₆", "note": "As the cell repeats, its added Dy and Ta atoms form endless rows of sites under 4.7 Å apart. The α-PbO₂-type cell is partly rebuilt, since its framework has 4 bonds that the ideal phase lacks. ", "r²SCAN+rVV10": -98.0, "PBEsol": -84.9, "LDA": -129.3, "HSE06": -50.6}], "agreement": {"margin": 1.5, "all methods": {"on_each_member's_sign": {"agree": 3, "disagree": 0}, "on_each_pair's_order": {"agree": 3, "disagree": 0}}, "PBEsol against r²SCAN+rVV10": {"on_each_member's_sign": {"agree": 3, "disagree": 0}, "on_each_pair's_order": {"agree": 3, "disagree": 0}, "mean_difference": 8.47, "mean_absolute_difference_as_percent_of_the_mean_size": 14.2, "mean_absolute_difference_in_changes_between_members_as_percent_of_their_mean_size": 12.5}, "LDA against r²SCAN+rVV10": {"on_each_member's_sign": {"agree": 3, "disagree": 0}, "on_each_pair's_order": {"agree": 3, "disagree": 0}, "mean_difference": -11.2, "mean_absolute_difference_as_percent_of_the_mean_size": 18.9, "mean_absolute_difference_in_changes_between_members_as_percent_of_their_mean_size": 43.1}, "HSE06 against r²SCAN+rVV10": {"on_each_member's_sign": {"agree": 3, "disagree": 0}, "on_each_pair's_order": {"agree": 3, "disagree": 0}, "mean_difference": 28.8, "mean_absolute_difference_as_percent_of_the_mean_size": 48.5, "mean_absolute_difference_in_changes_between_members_as_percent_of_their_mean_size": 40.2}}}]}